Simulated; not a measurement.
{"material": "amorphous Ba₀.₉Ga₀.₁O₁.₀₅ on 4H-SiC", "family": "amorphous insulators on GaN and silicon carbide", "design": {"channel": "4H-SiC", "host": "Ba", "guest": "Ga", "share": 0.1, "nitrogen": 0}, "what": "one periodic stack of amorphous Ba₀.₉Ga₀.₁O₁.₀₅ and 4H-SiC(0001), with two interfaces", "formula": "Ba37Ga4C120H24O55Si120", "method": "Quenched from the melt with the learned potential PET-MAD, and partly relaxed in r²SCAN with the channel's inner planes held. The barriers use this stack's line-up, HSE06 edges for the channel, and dielectric-dependent PBE0 edges for the vibrating glass. The channel is two mirrored halves, whose backs are capped with hydrogen and face each other across a gap.", "check_against_measurements": {"summary": "Barriers for holes were compared with 18 photoemission values from three groups, mostly of simple oxides on GaN. A change of insulator within one group's values was 0.63 eV off, against 1.03 eV for predicting no change, but among the metal oxides alone it was hardly better than predicting no change. Barriers for electrons failed the same check (1.6 eV off, no better than no change), and oxynitrides, the interface's own dipole and the other properties are unchecked.", "properties": {"barrier for holes": {"bar": "missed, with an error in a change of 0.63 eV, where 0.5 was allowed and predicting no change gives 1.03", "least_change_taken_as_resolved": "0.65 eV"}}, "failed": {"barrier for electrons": "an error in a change of 1.63 eV, against a bar of 0.50 and 1.60 for predicting no change"}}, "known_limit": "Against 12 measured cases on GaN and SiC, ten of this method's conduction edges were within about 0.8 eV, as often high as low. MgO's was about 3 eV too low, and that of an oxide of Al and Ti 1.5 eV too high. So a change in the barrier for electrons between insulators was no better than predicting none.", "caveats": ["By our own rule, a cell is partly crystallised if its cations' strongest Bragg peak is over half a perfect crystal's. Glassy ones have 0.15 to 0.4 of it, and some lie between.", "The hybrid's gaps of these glasses can miss those of real films by about 2 eV either way. Silica's is 9.9 eV against a measured 8.9 (Afanas'ev and Stesmans, 2000), and MgO's barriers on GaN are 2.3 eV for holes and 0.1 for electrons, against a measured 1.2 and 2.8 (Supardan and colleagues, 2019)."], "quench_ps": 13.8, "partly_crystallised": false, "strongest_bragg_peak_of_the_cations": 0.309, "barriers_ev": {"electrons": 0.459, "holes": 0.343}, "r2scan_gap_at_one_k_point_ev": 1.177, "largest_force_left_ev_angstrom": 0.139, "structure_from_learned_potential": {"lattice_angstrom": [[9.228, 5.328, 0.0], [-9.228, 5.328, 0.0], [0.0, 0.0, 52.502]], "sites_fractional": [["Si", 0.0087, 0.506, 0.5246], ["Si", 0.1627, 0.8367, 0.5234], ["Si", 0.9992, 0.0099, 0.523], ["Si", 0.1658, 0.3315, 0.5129], ["Si", 0.3373, 0.6677, 0.5246], ["Si", 0.3324, 0.1654, 0.5221], ["Si", 0.5026, 0.5001, 0.5149], ["Si", 0.6692, 0.8403, 0.5228], ["Si", 0.4978, 0.9987, 0.523], ["Si", 0.6668, 0.3341, 0.5234], ["Si", 0.8333, 0.6654, 0.5247], ["Si", 0.8344, 0.1718, 0.523], ["C", 0.1713, 0.6707, 0.5114], ["C", 0.332, 0.0006, 0.5102], ["C", 0.169, 0.1666, 0.5088], ["C", 0.3344, 0.5009, 0.5099], ["C", 0.4997, 0.8323, 0.5105], ["C", 0.5006, 0.3324, 0.5097], ["C", 0.6683, 0.6692, 0.5106], ["C", 0.8334, 0.0055, 0.5099], ["C", 0.6662, 0.1685, 0.5107], ["C", 0.8364, 0.5005, 0.5118], ["C", 0.9952, 0.8364, 0.5112], ["C", 0.0016, 0.337, 0.5098], ["Si", 0.1677, 0.6683, 0.4751], ["Si", 0.333, 0.9994, 0.4744], ["Si", 0.1665, 0.1647, 0.4729], ["Si", 0.3337, 0.5015, 0.4727], ["Si", 0.4995, 0.8337, 0.4747], ["Si", 0.5007, 0.3322, 0.4733], ["Si", 0.6683, 0.6681, 0.4738], ["Si", 0.8326, 0.0007, 0.4744], ["Si", 0.6665, 0.1666, 0.4747], ["Si", 0.8348, 0.5006, 0.4751], ["Si", 0.9986, 0.8333, 0.475], ["Si", 0.9987, 0.3338, 0.4734], ["C", 0.1667, 0.5, 0.4621], ["C", 0.3333, 0.8333, 0.4621], ["C", 0.1667, 1.0, 0.4621], ["C", 0.3333, 0.3333, 0.4621], ["C", 0.5, 0.6667, 0.4621], ["C", 0.5, 0.1667, 0.4621], ["C", 0.6667, 0.5, 0.4621], ["C", 0.8333, 0.8333, 0.4621], ["C", 0.6667, 1.0, 0.4621], ["C", 0.8333, 0.3333, 0.4621], ["C", 0.0, 0.6667, 0.4621], ["C", 0.0, 0.1667, 0.4621], ["Si", 0.1667, 0.5, 0.426], ["Si", 0.3333, 0.8333, 0.426], ["Si", 0.1667, 1.0, 0.426], ["Si", 0.3333, 0.3333, 0.426], ["Si", 0.5, 0.6667, 0.426], ["Si", 0.5, 0.1667, 0.426], ["Si", 0.6667, 0.5, 0.426], ["Si", 0.8333, 0.8333, 0.426], ["Si", 0.6667, 1.0, 0.426], ["Si", 0.8333, 0.3333, 0.426], ["Si", 0.0, 0.6667, 0.426], ["Si", 0.0, 0.1667, 0.426], ["C", 0.1667, 0.6667, 0.414], ["C", 0.3333, 0.0, 0.414], ["C", 0.1667, 0.1667, 0.414], ["C", 0.3333, 0.5, 0.414], ["C", 0.5, 0.8333, 0.414], ["C", 0.5, 0.3333, 0.414], ["C", 0.6667, 0.6667, 0.414], ["C", 0.8333, 0.0, 0.414], ["C", 0.6667, 0.1667, 0.414], ["C", 0.8333, 0.5, 0.414], ["C", 0.0, 0.8333, 0.414], ["C", 0.0, 0.3333, 0.414], ["Si", 0.1667, 0.6667, 0.3781], ["Si", 0.3333, 0.0, 0.3781], ["Si", 0.1667, 0.1667, 0.3781], ["Si", 0.3333, 0.5, 0.3781], ["Si", 0.5, 0.8333, 0.3781], ["Si", 0.5, 0.3333, 0.3781], ["Si", 0.6667, 0.6667, 0.3781], ["Si", 0.8333, 0.0, 0.3781], ["Si", 0.6667, 0.1667, 0.3781], ["Si", 0.8333, 0.5, 0.3781], ["Si", 0.0, 0.8333, 0.3781], ["Si", 0.0, 0.3333, 0.3781], ["C", 1.0, 0.5, 0.3662], ["C", 0.1667, 0.8333, 0.3662], ["C", 0.0, 0.0, 0.3662], ["C", 0.1667, 0.3333, 0.3662], ["C", 0.3333, 0.6667, 0.3662], ["C", 0.3333, 0.1667, 0.3662], ["C", 0.5, 0.5, 0.3662], ["C", 0.6667, 0.8333, 0.3662], ["C", 0.5, 1.0, 0.3662], ["C", 0.6667, 0.3333, 0.3662], ["C", 0.8333, 0.6667, 0.3662], ["C", 0.8333, 0.1667, 0.3662], ["Si", 1.0, 0.5, 0.3301], ["Si", 0.1667, 0.8333, 0.3301], ["Si", 0.0, 0.0, 0.3301], ["Si", 0.1667, 0.3333, 0.3301], ["Si", 0.3333, 0.6667, 0.3301], ["Si", 0.3333, 0.1667, 0.3301], ["Si", 0.5, 0.5, 0.3301], ["Si", 0.6667, 0.8333, 0.3301], ["Si", 0.5, 1.0, 0.3301], ["Si", 0.6667, 0.3333, 0.3301], ["Si", 0.8333, 0.6667, 0.3301], ["Si", 0.8333, 0.1667, 0.3301], ["C", 0.1667, 0.6667, 0.3181], ["C", 0.3333, 0.0, 0.3181], ["C", 0.1667, 0.1667, 0.3181], ["C", 0.3333, 0.5, 0.3181], ["C", 0.5, 0.8333, 0.3181], ["C", 0.5, 0.3333, 0.3181], ["C", 0.6667, 0.6667, 0.3181], ["C", 0.8333, 0.0, 0.3181], ["C", 0.6667, 0.1667, 0.3181], ["C", 0.8333, 0.5, 0.3181], ["C", 0.0, 0.8333, 0.3181], ["C", 0.0, 0.3333, 0.3181], ["H", 0.1667, 0.6667, 0.2977], ["H", 0.3333, 0.0, 0.2977], ["H", 0.1667, 0.1667, 0.2977], ["H", 0.3333, 0.5, 0.2977], ["H", 0.5, 0.8333, 0.2977], ["H", 0.5, 0.3333, 0.2977], ["H", 0.6667, 0.6667, 0.2977], ["H", 0.8333, 0.0, 0.2977], ["H", 0.6667, 0.1667, 0.2977], ["H", 0.8333, 0.5, 0.2977], ["H", 0.0, 0.8333, 0.2977], ["H", 0.0, 0.3333, 0.2977], ["Si", 0.0006, 0.5016, 0.0083], ["Si", 0.163, 0.8304, 0.9983], ["Si", 0.9951, 0.9945, 0.9973], ["Si", 0.1713, 0.3329, 0.0066], ["Si", 0.3273, 0.662, 0.9981], ["Si", 0.3389, 0.1713, 0.9974], ["Si", 0.5046, 0.5023, 0.9961], ["Si", 0.6664, 0.8377, 0.9981], ["Si", 0.4965, 0.997, 0.0089], ["Si", 0.6641, 0.3299, 0.9975], ["Si", 0.8358, 0.6679, 0.9991], ["Si", 0.8388, 0.1682, 0.9978], ["C", 0.1674, 0.6678, 0.0127], ["C", 0.33, 0.0003, 0.0117], ["C", 0.1667, 0.1635, 0.0108], ["C", 0.337, 0.5013, 0.0114], ["C", 0.4947, 0.8278, 0.0119], ["C", 0.5025, 0.3359, 0.0108], ["C", 0.6672, 0.6688, 0.0106], ["C", 0.834, 0.0021, 0.0113], ["C", 0.6678, 0.165, 0.0114], ["C", 0.8305, 0.4957, 0.012], ["C", 0.0007, 0.8333, 0.0118], ["C", 0.0027, 0.3336, 0.0123], ["Si", 0.1674, 0.6681, 0.0487], ["Si", 0.3317, 0.0006, 0.0483], ["Si", 0.1668, 0.1654, 0.0478], ["Si", 0.3354, 0.5008, 0.048], ["Si", 0.4995, 0.8314, 0.0484], ["Si", 0.5008, 0.3345, 0.0468], ["Si", 0.6673, 0.6674, 0.0468], ["Si", 0.8332, 0.9994, 0.0471], ["Si", 0.6674, 0.1669, 0.0482], ["Si", 0.8316, 0.4998, 0.0484], ["Si", 0.9993, 0.8334, 0.0473], ["Si", 0.0001, 0.3322, 0.0492], ["C", 0.1667, 0.5, 0.0598], ["C", 0.3333, 0.8333, 0.0598], ["C", 0.1667, 1.0, 0.0598], ["C", 0.3333, 0.3333, 0.0598], ["C", 0.5, 0.6667, 0.0598], ["C", 0.5, 0.1667, 0.0598], ["C", 0.6667, 0.5, 0.0598], ["C", 0.8333, 0.8333, 0.0598], ["C", 0.6667, 1.0, 0.0598], ["C", 0.8333, 0.3333, 0.0598], ["C", 0.0, 0.6667, 0.0598], ["C", 0.0, 0.1667, 0.0598], ["Si", 0.1667, 0.5, 0.0959], ["Si", 0.3333, 0.8333, 0.0959], ["Si", 0.1667, 1.0, 0.0959], ["Si", 0.3333, 0.3333, 0.0959], ["Si", 0.5, 0.6667, 0.0959], ["Si", 0.5, 0.1667, 0.0959], ["Si", 0.6667, 0.5, 0.0959], ["Si", 0.8333, 0.8333, 0.0959], ["Si", 0.6667, 1.0, 0.0959], ["Si", 0.8333, 0.3333, 0.0959], ["Si", 0.0, 0.6667, 0.0959], ["Si", 0.0, 0.1667, 0.0959], ["C", 0.1667, 0.6667, 0.1079], ["C", 0.3333, 0.0, 0.1079], ["C", 0.1667, 0.1667, 0.1079], ["C", 0.3333, 0.5, 0.1079], ["C", 0.5, 0.8333, 0.1079], ["C", 0.5, 0.3333, 0.1079], ["C", 0.6667, 0.6667, 0.1079], ["C", 0.8333, 0.0, 0.1079], ["C", 0.6667, 0.1667, 0.1079], ["C", 0.8333, 0.5, 0.1079], ["C", 0.0, 0.8333, 0.1079], ["C", 0.0, 0.3333, 0.1079], ["Si", 0.1667, 0.6667, 0.1439], ["Si", 0.3333, 0.0, 0.1439], ["Si", 0.1667, 0.1667, 0.1439], ["Si", 0.3333, 0.5, 0.1439], ["Si", 0.5, 0.8333, 0.1439], ["Si", 0.5, 0.3333, 0.1439], ["Si", 0.6667, 0.6667, 0.1439], ["Si", 0.8333, 0.0, 0.1439], ["Si", 0.6667, 0.1667, 0.1439], ["Si", 0.8333, 0.5, 0.1439], ["Si", 0.0, 0.8333, 0.1439], ["Si", 0.0, 0.3333, 0.1439], ["C", 1.0, 0.5, 0.1558], ["C", 0.1667, 0.8333, 0.1558], ["C", 0.0, 0.0, 0.1558], ["C", 0.1667, 0.3333, 0.1558], ["C", 0.3333, 0.6667, 0.1558], ["C", 0.3333, 0.1667, 0.1558], ["C", 0.5, 0.5, 0.1558], ["C", 0.6667, 0.8333, 0.1558], ["C", 0.5, 1.0, 0.1558], ["C", 0.6667, 0.3333, 0.1558], ["C", 0.8333, 0.6667, 0.1558], ["C", 0.8333, 0.1667, 0.1558], ["Si", 1.0, 0.5, 0.1918], ["Si", 0.1667, 0.8333, 0.1918], ["Si", 0.0, 0.0, 0.1918], ["Si", 0.1667, 0.3333, 0.1918], ["Si", 0.3333, 0.6667, 0.1918], ["Si", 0.3333, 0.1667, 0.1918], ["Si", 0.5, 0.5, 0.1918], ["Si", 0.6667, 0.8333, 0.1918], ["Si", 0.5, 1.0, 0.1918], ["Si", 0.6667, 0.3333, 0.1918], ["Si", 0.8333, 0.6667, 0.1918], ["Si", 0.8333, 0.1667, 0.1918], ["C", 0.1667, 0.6667, 0.2038], ["C", 0.3333, 0.0, 0.2038], ["C", 0.1667, 0.1667, 0.2038], ["C", 0.3333, 0.5, 0.2038], ["C", 0.5, 0.8333, 0.2038], ["C", 0.5, 0.3333, 0.2038], ["C", 0.6667, 0.6667, 0.2038], ["C", 0.8333, 0.0, 0.2038], ["C", 0.6667, 0.1667, 0.2038], ["C", 0.8333, 0.5, 0.2038], ["C", 0.0, 0.8333, 0.2038], ["C", 0.0, 0.3333, 0.2038], ["H", 0.1667, 0.6667, 0.2242], ["H", 0.3333, 0.0, 0.2242], ["H", 0.1667, 0.1667, 0.2242], ["H", 0.3333, 0.5, 0.2242], ["H", 0.5, 0.8333, 0.2242], ["H", 0.5, 0.3333, 0.2242], ["H", 0.6667, 0.6667, 0.2242], ["H", 0.8333, 0.0, 0.2242], ["H", 0.6667, 0.1667, 0.2242], ["H", 0.8333, 0.5, 0.2242], ["H", 0.0, 0.8333, 0.2242], ["H", 0.0, 0.3333, 0.2242], ["Ba", 0.1895, 0.0751, 0.8642], ["O", 0.6444, 0.335, 0.5542], ["Ba", 0.9774, 0.6425, 0.8782], ["Ba", 0.1267, 0.3265, 0.576], ["Ba", 0.4442, 0.4984, 0.7184], ["O", 0.1684, 0.8178, 0.9685], ["Ba", 0.9663, 0.8715, 0.5842], ["Ga", 0.7576, 0.9286, 0.7624], ["O", 0.7014, 0.6376, 0.84], ["Ba", 0.7338, 0.3512, 0.7589], ["O", 0.4789, 0.6806, 0.6804], ["O", 0.1476, 0.6096, 0.9076], ["Ba", 0.7549, 0.7487, 0.9356], ["O", 0.347, 0.6409, 0.5549], ["Ba", 0.3271, 0.2146, 0.7635], ["O", 0.4306, 0.3504, 0.5955], ["O", 0.2632, 0.4212, 0.7599], ["Ba", 0.873, 0.3414, 0.6617], ["O", 0.5307, 0.3254, 0.7292], ["O", 0.4833, 0.0567, 0.8118], ["O", 0.708, 0.8842, 0.7959], ["Ba", 0.3839, 0.8481, 0.8917], ["Ga", 0.2041, 0.8454, 0.6483], ["Ba", 0.0307, 0.2516, 0.7339], ["O", 0.5282, 0.692, 0.9029], ["O", 0.8555, 0.2008, 0.9682], ["O", 0.6642, 0.1071, 0.6761], ["Ba", 0.1884, 0.6425, 0.7154], ["Ba", 0.9061, 0.8296, 0.8086], ["O", 0.0268, 0.5006, 0.5549], ["O", 0.8149, 0.6534, 0.5554], ["O", 0.1477, 0.8401, 0.5536], ["Ba", 0.8477, 0.7109, 0.6497], ["O", 0.3309, 0.7264, 0.807], ["O", 0.194, 0.1534, 0.7148], ["O", 0.0168, 0.0576, 0.5525], ["O", 0.5417, 0.3968, 0.7885], ["Ba", 0.5956, 0.0526, 0.9492], ["O", 0.9593, 0.0214, 0.8377], ["O", 0.4974, 0.5039, 0.9658], ["O", 0.6704, 0.3193, 0.9673], ["O", 0.0794, 0.8128, 0.621], ["Ba", 0.5726, 0.6132, 0.58], ["Ba", 0.6939, 0.03, 0.5844], ["Ba", 0.1041, 0.1384, 0.67], ["Ba", 0.504, 0.6131, 0.7904], ["O", 0.7927, 0.5301, 0.9128], ["O", 0.3503, 0.3313, 0.8861], ["O", 0.8898, 0.9168, 0.6847], ["Ba", 0.0992, 0.5048, 0.79], ["Ba", 0.7612, 0.097, 0.823], ["Ba", 0.4379, 0.1025, 0.7018], ["Ga", 0.3924, 0.8815, 0.8307], ["Ba", 0.6811, 0.9175, 0.7058], ["Ba", 0.5285, 0.34, 0.9247], ["Ba", 0.2982, 0.8172, 0.5853], ["O", 0.4933, 0.9929, 0.5534], ["O", 0.6521, 0.8543, 0.9683], ["O", 0.104, 0.6962, 0.6726], ["O", 0.9916, 0.9877, 0.9673], ["O", 0.443, 0.0697, 0.9163], ["O", 0.2426, 0.8619, 0.8516], ["O", 0.5391, 0.1474, 0.5988], ["Ba", 0.9505, 0.5165, 0.945], ["O", 0.7192, 0.8004, 0.6137], ["Ba", 0.8463, 0.4392, 0.5908], ["O", 0.749, 0.4504, 0.6377], ["O", 0.9981, 0.5097, 0.7474], ["O", 0.8519, 0.1982, 0.5533], ["O", 0.8431, 0.652, 0.9692], ["O", 0.9972, 0.8846, 0.8933], ["O", 0.3421, 0.1679, 0.9674], ["Ba", 0.4894, 0.2553, 0.636], ["O", 0.3281, 0.1742, 0.5526], ["O", 0.3468, 0.8108, 0.6345], ["O", 0.7357, 0.0845, 0.7513], ["Ba", 0.1712, 0.9839, 0.935], ["O", 0.3068, 0.6471, 0.9684], ["Ba", 0.4369, 0.5507, 0.8632], ["Ba", 0.7665, 0.8507, 0.8705], ["Ba", 0.3075, 0.5187, 0.929], ["O", 0.9436, 0.9656, 0.7579], ["O", 0.2712, 0.0296, 0.6617], ["Ba", 0.0411, 0.8837, 0.7219], ["Ga", 0.4773, 0.2344, 0.5756], ["O", 0.5436, 0.8907, 0.8512], ["O", 0.6794, 0.8437, 0.5532], ["O", 0.0167, 0.3489, 0.6165], ["O", 0.2948, 0.9081, 0.7345], ["O", 0.8427, 0.3677, 0.8081], ["Ba", 0.2431, 0.5527, 0.6518], ["Ba", 0.5974, 0.8857, 0.6468], ["O", 0.6003, 0.7597, 0.7472], ["Ba", 0.6295, 0.3605, 0.828], ["Ba", 0.4558, 0.919, 0.7704], ["O", 0.1123, 0.3864, 0.6897]]}, "structure_after_r2scan": {"lattice_angstrom": [[9.228, 5.328, 0.0], [-9.228, 5.328, 0.0], [0.0, 0.0, 52.502]], "sites_fractional": [["Si", 0.0074, 0.5051, 0.5245], ["Si", 0.163, 0.8365, 0.5234], ["Si", 0.9978, 0.0069, 0.523], ["Si", 0.1657, 0.3305, 0.513], ["Si", 0.3369, 0.6666, 0.524], ["Si", 0.332, 0.1648, 0.522], ["Si", 0.502, 0.4991, 0.5144], ["Si", 0.6679, 0.8396, 0.5232], ["Si", 0.4981, 0.998, 0.5228], ["Si", 0.6668, 0.3331, 0.524], ["Si", 0.8337, 0.6652, 0.5247], ["Si", 0.8326, 0.169, 0.5229], ["C", 0.1705, 0.67, 0.5113], ["C", 0.332, 0.0004, 0.5101], ["C", 0.168, 0.1656, 0.5088], ["C", 0.3339, 0.4997, 0.5091], ["C", 0.4996, 0.8317, 0.5103], ["C", 0.5008, 0.332, 0.5098], ["C", 0.6676, 0.6684, 0.5108], ["C", 0.8324, 0.0032, 0.5099], ["C", 0.6657, 0.1681, 0.5107], ["C", 0.8354, 0.4996, 0.5119], ["C", 0.9956, 0.8353, 0.511], ["C", 0.0012, 0.3359, 0.5098], ["Si", 0.1677, 0.6685, 0.4752], ["Si", 0.3329, 0.9993, 0.4746], ["Si", 0.1662, 0.1645, 0.473], ["Si", 0.3335, 0.5011, 0.4724], ["Si", 0.4996, 0.8339, 0.4747], ["Si", 0.5008, 0.3321, 0.4734], ["Si", 0.6681, 0.6679, 0.4739], ["Si", 0.8321, 0.0001, 0.4745], ["Si", 0.6665, 0.1666, 0.4748], ["Si", 0.8347, 0.5003, 0.4754], ["Si", 0.9986, 0.833, 0.4751], ["Si", 0.9987, 0.3334, 0.4735], ["C", 0.1667, 0.5, 0.4621], ["C", 0.3333, 0.8333, 0.4621], ["C", 0.1667, 1.0, 0.4621], ["C", 0.3333, 0.3333, 0.4621], ["C", 0.5, 0.6667, 0.4621], ["C", 0.5, 0.1667, 0.4621], ["C", 0.6667, 0.5, 0.4621], ["C", 0.8333, 0.8333, 0.4621], ["C", 0.6667, 1.0, 0.4621], ["C", 0.8333, 0.3333, 0.4621], ["C", 0.0, 0.6667, 0.4621], ["C", 0.0, 0.1667, 0.4621], ["Si", 0.1667, 0.5, 0.426], ["Si", 0.3333, 0.8333, 0.426], ["Si", 0.1667, 1.0, 0.426], ["Si", 0.3333, 0.3333, 0.426], ["Si", 0.5, 0.6667, 0.426], ["Si", 0.5, 0.1667, 0.426], ["Si", 0.6667, 0.5, 0.426], ["Si", 0.8333, 0.8333, 0.426], ["Si", 0.6667, 1.0, 0.426], ["Si", 0.8333, 0.3333, 0.426], ["Si", 0.0, 0.6667, 0.426], ["Si", 0.0, 0.1667, 0.426], ["C", 0.1667, 0.6667, 0.414], ["C", 0.3333, 0.0, 0.414], ["C", 0.1667, 0.1667, 0.414], ["C", 0.3333, 0.5, 0.414], ["C", 0.5, 0.8333, 0.414], ["C", 0.5, 0.3333, 0.414], ["C", 0.6667, 0.6667, 0.414], ["C", 0.8333, 0.0, 0.414], ["C", 0.6667, 0.1667, 0.414], ["C", 0.8333, 0.5, 0.414], ["C", 0.0, 0.8333, 0.414], ["C", 0.0, 0.3333, 0.414], ["Si", 0.1667, 0.6667, 0.3781], ["Si", 0.3333, 0.0, 0.3781], ["Si", 0.1667, 0.1667, 0.3781], ["Si", 0.3333, 0.5, 0.3781], ["Si", 0.5, 0.8333, 0.3781], ["Si", 0.5, 0.3333, 0.3781], ["Si", 0.6667, 0.6667, 0.3781], ["Si", 0.8333, 0.0, 0.3781], ["Si", 0.6667, 0.1667, 0.3781], ["Si", 0.8333, 0.5, 0.3781], ["Si", 0.0, 0.8333, 0.3781], ["Si", 0.0, 0.3333, 0.3781], ["C", 1.0, 0.5, 0.3662], ["C", 0.1667, 0.8333, 0.3662], ["C", 0.0, 0.0, 0.3662], ["C", 0.1667, 0.3333, 0.3662], ["C", 0.3333, 0.6667, 0.3662], ["C", 0.3333, 0.1667, 0.3662], ["C", 0.5, 0.5, 0.3662], ["C", 0.6667, 0.8333, 0.3662], ["C", 0.5, 1.0, 0.3662], ["C", 0.6667, 0.3333, 0.3662], ["C", 0.8333, 0.6667, 0.3662], ["C", 0.8333, 0.1667, 0.3662], ["Si", 1.0, 0.5, 0.3301], ["Si", 0.1667, 0.8333, 0.3301], ["Si", 0.0, 0.0, 0.3301], ["Si", 0.1667, 0.3333, 0.3301], ["Si", 0.3333, 0.6667, 0.3301], ["Si", 0.3333, 0.1667, 0.3301], ["Si", 0.5, 0.5, 0.3301], ["Si", 0.6667, 0.8333, 0.3301], ["Si", 0.5, 1.0, 0.3301], ["Si", 0.6667, 0.3333, 0.3301], ["Si", 0.8333, 0.6667, 0.3301], ["Si", 0.8333, 0.1667, 0.3301], ["C", 0.1667, 0.6667, 0.3181], ["C", 0.3333, 0.0, 0.3181], ["C", 0.1667, 0.1667, 0.3181], ["C", 0.3333, 0.5, 0.3181], ["C", 0.5, 0.8333, 0.3181], ["C", 0.5, 0.3333, 0.3181], ["C", 0.6667, 0.6667, 0.3181], ["C", 0.8333, 0.0, 0.3181], ["C", 0.6667, 0.1667, 0.3181], ["C", 0.8333, 0.5, 0.3181], ["C", 0.0, 0.8333, 0.3181], ["C", 0.0, 0.3333, 0.3181], ["H", 0.1667, 0.6667, 0.2977], ["H", 0.3333, 0.0, 0.2977], ["H", 0.1667, 0.1667, 0.2977], ["H", 0.3333, 0.5, 0.2977], ["H", 0.5, 0.8333, 0.2977], ["H", 0.5, 0.3333, 0.2977], ["H", 0.6667, 0.6667, 0.2977], ["H", 0.8333, 0.0, 0.2977], ["H", 0.6667, 0.1667, 0.2977], ["H", 0.8333, 0.5, 0.2977], ["H", 0.0, 0.8333, 0.2977], ["H", 0.0, 0.3333, 0.2977], ["Si", 0.9997, 0.5007, 0.0078], ["Si", 0.1619, 0.8292, 0.9989], ["Si", 0.9955, 0.9944, 0.9971], ["Si", 0.1705, 0.3329, 0.0061], ["Si", 0.3235, 0.6586, 0.9986], ["Si", 0.3388, 0.1694, 0.9977], ["Si", 0.5021, 0.5007, 0.9966], ["Si", 0.6651, 0.8355, 0.9979], ["Si", 0.4961, 0.9964, 0.0081], ["Si", 0.6647, 0.3299, 0.9978], ["Si", 0.8342, 0.6683, 0.9988], ["Si", 0.8376, 0.1656, 0.9978], ["C", 0.1658, 0.6667, 0.0131], ["C", 0.3297, 0.9988, 0.0119], ["C", 0.1666, 0.1637, 0.0106], ["C", 0.3358, 0.5001, 0.0118], ["C", 0.4937, 0.827, 0.0116], ["C", 0.5021, 0.3349, 0.0109], ["C", 0.6658, 0.6679, 0.0106], ["C", 0.8334, 0.0001, 0.0111], ["C", 0.6675, 0.1642, 0.0115], ["C", 0.8304, 0.4966, 0.0119], ["C", 0.9997, 0.8331, 0.0118], ["C", 0.0013, 0.3324, 0.0123], ["Si", 0.1667, 0.6675, 0.0487], ["Si", 0.3319, 0.0002, 0.0482], ["Si", 0.167, 0.1658, 0.0476], ["Si", 0.3348, 0.5002, 0.048], ["Si", 0.4991, 0.8313, 0.0481], ["Si", 0.5007, 0.3341, 0.0468], ["Si", 0.6672, 0.6673, 0.0466], ["Si", 0.8331, 0.9989, 0.0469], ["Si", 0.6669, 0.1662, 0.048], ["Si", 0.8319, 0.5002, 0.0482], ["Si", 0.999, 0.8333, 0.0472], ["Si", 0.9999, 0.3322, 0.0491], ["C", 0.1667, 0.5, 0.0598], ["C", 0.3333, 0.8333, 0.0598], ["C", 0.1667, 1.0, 0.0598], ["C", 0.3333, 0.3333, 0.0598], ["C", 0.5, 0.6667, 0.0598], ["C", 0.5, 0.1667, 0.0598], ["C", 0.6667, 0.5, 0.0598], ["C", 0.8333, 0.8333, 0.0598], ["C", 0.6667, 1.0, 0.0598], ["C", 0.8333, 0.3333, 0.0598], ["C", 0.0, 0.6667, 0.0598], ["C", 0.0, 0.1667, 0.0598], ["Si", 0.1667, 0.5, 0.0959], ["Si", 0.3333, 0.8333, 0.0959], ["Si", 0.1667, 1.0, 0.0959], ["Si", 0.3333, 0.3333, 0.0959], ["Si", 0.5, 0.6667, 0.0959], ["Si", 0.5, 0.1667, 0.0959], ["Si", 0.6667, 0.5, 0.0959], ["Si", 0.8333, 0.8333, 0.0959], ["Si", 0.6667, 1.0, 0.0959], ["Si", 0.8333, 0.3333, 0.0959], ["Si", 0.0, 0.6667, 0.0959], ["Si", 0.0, 0.1667, 0.0959], ["C", 0.1667, 0.6667, 0.1079], ["C", 0.3333, 0.0, 0.1079], ["C", 0.1667, 0.1667, 0.1079], ["C", 0.3333, 0.5, 0.1079], ["C", 0.5, 0.8333, 0.1079], ["C", 0.5, 0.3333, 0.1079], ["C", 0.6667, 0.6667, 0.1079], ["C", 0.8333, 0.0, 0.1079], ["C", 0.6667, 0.1667, 0.1079], ["C", 0.8333, 0.5, 0.1079], ["C", 0.0, 0.8333, 0.1079], ["C", 0.0, 0.3333, 0.1079], ["Si", 0.1667, 0.6667, 0.1439], ["Si", 0.3333, 0.0, 0.1439], ["Si", 0.1667, 0.1667, 0.1439], ["Si", 0.3333, 0.5, 0.1439], ["Si", 0.5, 0.8333, 0.1439], ["Si", 0.5, 0.3333, 0.1439], ["Si", 0.6667, 0.6667, 0.1439], ["Si", 0.8333, 0.0, 0.1439], ["Si", 0.6667, 0.1667, 0.1439], ["Si", 0.8333, 0.5, 0.1439], ["Si", 0.0, 0.8333, 0.1439], ["Si", 0.0, 0.3333, 0.1439], ["C", 1.0, 0.5, 0.1558], ["C", 0.1667, 0.8333, 0.1558], ["C", 0.0, 0.0, 0.1558], ["C", 0.1667, 0.3333, 0.1558], ["C", 0.3333, 0.6667, 0.1558], ["C", 0.3333, 0.1667, 0.1558], ["C", 0.5, 0.5, 0.1558], ["C", 0.6667, 0.8333, 0.1558], ["C", 0.5, 1.0, 0.1558], ["C", 0.6667, 0.3333, 0.1558], ["C", 0.8333, 0.6667, 0.1558], ["C", 0.8333, 0.1667, 0.1558], ["Si", 1.0, 0.5, 0.1918], ["Si", 0.1667, 0.8333, 0.1918], ["Si", 0.0, 0.0, 0.1918], ["Si", 0.1667, 0.3333, 0.1918], ["Si", 0.3333, 0.6667, 0.1918], ["Si", 0.3333, 0.1667, 0.1918], ["Si", 0.5, 0.5, 0.1918], ["Si", 0.6667, 0.8333, 0.1918], ["Si", 0.5, 1.0, 0.1918], ["Si", 0.6667, 0.3333, 0.1918], ["Si", 0.8333, 0.6667, 0.1918], ["Si", 0.8333, 0.1667, 0.1918], ["C", 0.1667, 0.6667, 0.2038], ["C", 0.3333, 0.0, 0.2038], ["C", 0.1667, 0.1667, 0.2038], ["C", 0.3333, 0.5, 0.2038], ["C", 0.5, 0.8333, 0.2038], ["C", 0.5, 0.3333, 0.2038], ["C", 0.6667, 0.6667, 0.2038], ["C", 0.8333, 0.0, 0.2038], ["C", 0.6667, 0.1667, 0.2038], ["C", 0.8333, 0.5, 0.2038], ["C", 0.0, 0.8333, 0.2038], ["C", 0.0, 0.3333, 0.2038], ["H", 0.1667, 0.6667, 0.2242], ["H", 0.3333, 0.0, 0.2242], ["H", 0.1667, 0.1667, 0.2242], ["H", 0.3333, 0.5, 0.2242], ["H", 0.5, 0.8333, 0.2242], ["H", 0.5, 0.3333, 0.2242], ["H", 0.6667, 0.6667, 0.2242], ["H", 0.8333, 0.0, 0.2242], ["H", 0.6667, 0.1667, 0.2242], ["H", 0.8333, 0.5, 0.2242], ["H", 0.0, 0.8333, 0.2242], ["H", 0.0, 0.3333, 0.2242], ["Ba", 0.1995, 0.1016, 0.8691], ["O", 0.6446, 0.333, 0.555], ["Ba", 0.9527, 0.6495, 0.8789], ["Ba", 0.1156, 0.3212, 0.5733], ["Ba", 0.5108, 0.5084, 0.7233], ["O", 0.1658, 0.8141, 0.969], ["Ba", 0.9697, 0.8693, 0.5853], ["Ga", 0.8146, 0.9184, 0.7657], ["O", 0.7312, 0.6324, 0.8455], ["Ba", 0.7669, 0.3321, 0.7579], ["O", 0.4723, 0.6656, 0.6878], ["O", 0.1534, 0.6427, 0.9073], ["Ba", 0.7694, 0.7681, 0.9341], ["O", 0.346, 0.634, 0.5539], ["Ba", 0.3715, 0.2037, 0.7671], ["O", 0.4352, 0.3448, 0.5966], ["O", 0.3142, 0.4273, 0.7588], ["Ba", 0.8564, 0.315, 0.6652], ["O", 0.5478, 0.2858, 0.7305], ["O", 0.5127, 0.0847, 0.799], ["O", 0.7615, 0.8714, 0.7993], ["Ba", 0.3884, 0.8679, 0.8841], ["Ga", 0.1801, 0.7818, 0.6447], ["Ba", 0.0764, 0.2425, 0.7335], ["O", 0.5444, 0.7293, 0.8989], ["O", 0.8548, 0.1951, 0.9681], ["O", 0.65, 0.0661, 0.6754], ["Ba", 0.2137, 0.6172, 0.7082], ["Ba", 0.9895, 0.861, 0.812], ["O", 0.0245, 0.4987, 0.5547], ["O", 0.8165, 0.6564, 0.5553], ["O", 0.148, 0.8398, 0.5536], ["Ba", 0.8373, 0.6776, 0.6509], ["O", 0.3633, 0.7584, 0.804], ["O", 0.1974, 0.1048, 0.7126], ["O", 0.0134, 0.0499, 0.5525], ["O", 0.5909, 0.4155, 0.7874], ["Ba", 0.5957, 0.051, 0.9484], ["O", 0.9995, 0.0571, 0.8386], ["O", 0.4897, 0.4999, 0.9663], ["O", 0.6747, 0.3195, 0.9677], ["O", 0.0494, 0.738, 0.6172], ["Ba", 0.5748, 0.6073, 0.5797], ["Ba", 0.6928, 0.0312, 0.5854], ["Ba", 0.0888, 0.0835, 0.6705], ["Ba", 0.5463, 0.6199, 0.7929], ["O", 0.792, 0.5418, 0.9146], ["O", 0.3496, 0.3533, 0.894], ["O", 0.8823, 0.8644, 0.6888], ["Ba", 0.1459, 0.5199, 0.7853], ["Ba", 0.8059, 0.1131, 0.8153], ["Ba", 0.4238, 0.0713, 0.6996], ["Ga", 0.4239, 0.9311, 0.8233], ["Ba", 0.6986, 0.9097, 0.7078], ["Ba", 0.5294, 0.3463, 0.9293], ["Ba", 0.298, 0.8063, 0.5843], ["O", 0.4949, 0.9913, 0.553], ["O", 0.6482, 0.8499, 0.968], ["O", 0.0799, 0.6316, 0.6683], ["O", 0.995, 0.9892, 0.967], ["O", 0.4425, 0.0687, 0.9148], ["O", 0.2754, 0.9315, 0.8425], ["O", 0.5075, 0.1148, 0.5983], ["Ba", 0.9669, 0.5367, 0.9456], ["O", 0.7212, 0.7816, 0.6146], ["Ba", 0.8637, 0.4609, 0.5936], ["O", 0.7277, 0.417, 0.6395], ["O", 0.0275, 0.4788, 0.7435], ["O", 0.8484, 0.1929, 0.5531], ["O", 0.8394, 0.6556, 0.9689], ["O", 0.9865, 0.8948, 0.8939], ["O", 0.3451, 0.1611, 0.9677], ["Ba", 0.4706, 0.2237, 0.6358], ["O", 0.3283, 0.1783, 0.5524], ["O", 0.3244, 0.7459, 0.6317], ["O", 0.7921, 0.0745, 0.755], ["Ba", 0.1766, 0.9783, 0.935], ["O", 0.2913, 0.6338, 0.9691], ["Ba", 0.4738, 0.5467, 0.8652], ["Ba", 0.7755, 0.8829, 0.8653], ["Ba", 0.3224, 0.5498, 0.9269], ["O", 0.0049, 0.9601, 0.7644], ["O", 0.2471, 0.9686, 0.6566], ["Ba", 0.0484, 0.8461, 0.7257], ["Ga", 0.4749, 0.2265, 0.5756], ["O", 0.5765, 0.9572, 0.8454], ["O", 0.6761, 0.8422, 0.5536], ["O", 0.0085, 0.3354, 0.6136], ["O", 0.3095, 0.8684, 0.7312], ["O", 0.89, 0.3836, 0.8049], ["Ba", 0.2165, 0.4832, 0.6463], ["Ba", 0.5703, 0.8359, 0.6492], ["O", 0.6639, 0.7537, 0.7493], ["Ba", 0.6737, 0.3649, 0.8255], ["Ba", 0.4913, 0.9062, 0.7645], ["O", 0.0933, 0.3265, 0.685]]}, "definitions": "The barrier for holes is the channel's valence edge less the insulator's, and that for electrons is the insulator's conduction edge less the channel's. By our own rule, the glass's valence edge passes over one filled level for every 20 anions, which in oxides usually puts it 0.2 to 0.7 eV under the highest, and with nitrogen can put it further. Its conduction edge passes over up to as many empty levels that are spread over fewer than ten atoms.", "run_times": ["r²SCAN and HSE06 on the channel's crystal (8 atoms): 8 s on 16 vCPUs (Intel Xeon).", "melt, quench and vibrations of the glass with PET-MAD, 6 runs (92 atoms): 1,578 to 1,621 s each on 4 vCPUs (AMD EPYC).", "r²SCAN relaxation of the glass in the DFT code, 6 runs (92 atoms): 370 to 1,629 s each on 16 vCPUs (Intel Xeon).", "levels of the glass in the DFT code, once with HSE06 and twice with dielectric-dependent PBE0, 6 runs (92 atoms): 443 to 630 s each on 16 vCPUs (Intel Xeon).", "melt and quench of the insulator on the channel with PET-MAD, 10 runs (264 atoms): 776 to 1,797 s each on 16 vCPUs (AMD EPYC, Intel Xeon).", "r²SCAN relaxation of the stack in the DFT code, 10 runs (360 atoms): 329 to 662 s each on 16 vCPUs (Intel Xeon)."]}